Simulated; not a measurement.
{"property": "formation energy and charge levels of a defect in a 2D semiconductor or insulator", "host": "monolayer InSe (GaSe type)", "formula": "InSe", "defect": "Pd on a site of Se", "symbol": "Pd_Se", "series": ["Atoms on a site of Se, in monolayer InSe, with what is put in changing", "Monolayers with Pd on the site of an anion, with the host changing"], "method": "Plane-wave PAW DFT in our DFT code, on a free-standing monolayer that repeats only in its plane, with no symmetry and no vibrations. r²SCAN+rVV10 made 59 rough relaxations in a cell of 36 sites at one k-point, from different sites, remade bonds, random moves and net spins, and from the lowest neutral shapes among 120 relaxations in a learned potential. The search had no starts from the learned potential PET-MAD. In 3,051 other cases its starts gave a neutral form over 0.1 eV (4% of a typical gap) below the other first starts' in 1.0%, and such a form of another defect in 2.4%. That test covered only neutral states. r²SCAN+rVV10 relaxed the lowest few at each charge in the main cell of 144 sites at Γ, and HSE06, which has no dispersion here, relaxed the lowest few of those, and each charge's shape at the next. r²SCAN+rVV10 also tried HSE06's lowest. rev-vdW-DF2 relaxed only r²SCAN+rVV10's lowest, or failing that HSE06's. Each of these three functionals has its own lattice, which is held. Forces were brought under 0.025 eV/Å. The charges from −2 to +2 were tried. The screened hybrid is a single point on HSE06's structure. It is r²SCAN with a share of exact exchange that follows the sheet's calculated screening, from 14% at short range to 100% at long range. Spin–orbit coupling is only in the values that name it, which are single points with any moment along the normal. Each listed charge's lowest state in the main cell was tested by our DFT code's search for lower electronic states. A charged cell is corrected to a lone defect by our own form of the dielectric-slab correction (after Komsa and others, Phys. Rev. X 4, 031044), with r²SCAN+rVV10's static polarisabilities and the far atoms' potentials.", "lab_check_and_known_error": "This kind missed its lab check for levels, sites and ionisation energies, and passed it for the type of doping. The levels were measured by tunnelling in Mo and W dichalcogenides on substrates, while these sheets are free, and are themselves uncertain by 0.1 to 0.35 eV. With spin–orbit shifts added, HSE06's one-electron levels missed 21 measured depths by 0.30 eV on average (14% of the gap, against a mark of 10%), mostly by being shallower, and ordered 87% of clearly different pairs rightly. Its charge transition levels missed 12 by 0.29 eV (15%), the screened hybrid's by 0.27 (14%), and both ordered only 55% rightly. HSE06 had the measured type of doping in 24 of 26 cases, and the site, shape or spin in 10 of 14, some of them measured on thicker crystals, and two hosts' ionisation energies missed by 3% on average. Before doubtful measurements were set aside those were 25 of 29, 10 of 15 and, for three hosts, 6%. No formation energy was checked against a measurement. In r²SCAN+rVV10, and mostly in Mo and W dichalcogenides, a cell about twice as large moved formation energies and levels by 0.02 eV on average (under 1% of the mean energy or gap), though a shallow carrier's can move by 0.2. In that functional VASP repeated 49 formation energies to 0.02 eV on average (0.7% of their mean size), and 99 levels to under 0.01 eV (0.3% of the gap). In 59 cases from across this kind, a search with three times the starts found an HSE06 state that was over 0.1 eV lower (4% of a typical gap) at 10 of 195 charges, by up to 0.85 eV, though at none in a Mo or W dichalcogenide.", "definitions": "A defect counts as named while its guests stay near their sites and no other atom leaves its own by most of a bond. Other defects of the same atoms, such as swaps, weren't searched in full. Charge transition levels are thermodynamic, between the lowest shapes and spins found at each charge, and include the weakly screened energy of charging a sheet in vacuum. Of the band gaps, only the screened hybrid's and G₀W₀'s have that energy too, so a level just beyond another method's edge (a negative depth) can be inside a free sheet's gap. The screened hybrid's depths can be a few tenths of an eV too large, as its gap is mostly wider than G₀W₀'s and lacks spin–orbit coupling. A substrate or a dielectric would narrow the gap, and make donors and acceptors shallower. A carrier spreads over the cell if its mean weight on the outer half of the atoms is over 60% of that on all. A charge that is only such a carrier isn't counted, and a method that doesn't hold a charge has no value for its levels. A defect that is positive at mid-gap acts as a donor, and one that is negative as an acceptor, while a neutral one may still be a deep trap. There two charges are given where a level lies within 0.1 eV, and a neutral defect's spread carrier counts as given up. The screening length is 2π times the in-plane polarisability. One-electron levels are Kohn–Sham eigenvalues above that method's valence band, aligned by the far atoms with no charge correction. They're among the ten bands on either side of the last filled one, less those that spread over the cell. Without spin or spin–orbit coupling each holds two electrons. HSE06's solid reservoirs have r²SCAN+rVV10's cells, which are scaled to its own minimum unless they hold layers, chains or molecules. In a limit that is rich in one of the host's elements, the monolayer sets the other's, and no further compound is considered. A method in which the monolayer is unstable against its elements has no such limits. Heights count from the bent sheet, and nearest atoms are in Å from the defect's middle, with z along the normal. Moments are Hirshfeld's. A small v is a vacancy.", "notes": ["HSE06 suits metals poorly, so its formation energies that rest on metallic Pd are less sure, though the levels don't rest on that. In HSE06, r²SCAN+rVV10 and rev-vdW-DF2 that metal has a cohesion of about 3.0, 4.4 and 4.0 eV an atom.", "In HSE06 the level to the charge -2 lies well inside the conduction band, and isn't listed.", "In the screened hybrid the charge +2 isn't listed as stable, since it's the lowest only at Fermi levels where the perfect sheet itself traps carriers, or within 0.05 eV of those.", "In the screened hybrid the charge +1 is stable over less than 0.15 eV, which is within the method's error."], "host_values": {"lattice_constants_Å": {"HSE06": [4.039], "r²SCAN+rVV10": [4.007], "rev-vdW-DF2": [4.049]}, "bonds_in_HSE06_Å": {"In–Se": [2.65], "In–In": [2.8]}, "band_gap_eV": {"HSE06": 2.27, "screened hybrid": 3.18, "r²SCAN+rVV10": 2.07, "rev-vdW-DF2": 1.46, "r²SCAN+rVV10 with spin–orbit coupling": 2.05, "G₀W₀ from r²SCAN, on HSE06's structure": 3.02}, "valence_band_from_the_vacuum_eV": {"HSE06": -6.43, "screened hybrid": -6.95, "r²SCAN+rVV10": -6.27, "rev-vdW-DF2": -6.16, "r²SCAN+rVV10 with spin–orbit coupling": -6.24}, "static_screening_length_in_r²SCAN+rVV10_Å": 40.1, "carriers_trapped_by_the_perfect_sheet": {"about": "In the same cells and methods, the sheet with no defect was searched for a pair of holes or of electrons that traps itself, from joined atoms and broken bonds, and in HSE06 for a single carrier, from a few distortions. A positive depth means that they are lower trapped than in the band, and a negative one that the state is metastable. No barrier to trapping was calculated, and none of this was checked against a measurement.", "states": [{"carriers": "a hole", "structure_in_HSE06": "No bond is made or broken. The largest moment is 0.09 μB, on Se.", "transition": "(+1/0)", "above_the_valence_band_eV": {"HSE06": -0.24, "screened hybrid": 0.2}}, {"carriers": "two holes", "structure_in_HSE06": "One In lies 1.09 Å outwards from a site of In, with 3 Se at 2.52 Å. One In lies 1.09 Å outwards from a site of In, with 3 Se at 2.52 Å. Those two sites are 2.80 Å apart, one above the other.", "transition": "(+2/0)", "above_the_valence_band_eV": {"HSE06": -0.41, "screened hybrid": -0.05, "r²SCAN+rVV10": -0.74}}]}, "formation_energy_eV_per_formula_unit": {"HSE06": -1.29, "r²SCAN+rVV10": -1.2, "rev-vdW-DF2": -0.89}}, "formation_energy_when_neutral_eV": {"from fcc Pd and solid Se (P3_121)": {"HSE06": 1.88, "r²SCAN+rVV10": 2.32, "rev-vdW-DF2": 1.97}, "on the two limits": "They are lower bounds, since a guest's own compounds with the host's elements may form first, which can raise them by several eV.", "In-rich, with Pd from fcc Pd": {"HSE06": 0.59, "r²SCAN+rVV10": 1.12, "rev-vdW-DF2": 1.08}, "Se-rich, with Pd from fcc Pd": {"HSE06": 1.88, "r²SCAN+rVV10": 2.32, "rev-vdW-DF2": 1.97}}, "charge_with_the_Fermi_level_at_mid_gap": {"HSE06": "0", "screened hybrid": "0", "r²SCAN+rVV10": "0", "rev-vdW-DF2": "0"}, "charges_stable_within_the_gap": {"HSE06": [0], "screened hybrid": [1, 0, -1]}, "charge_transition_levels": [{"transition": "(+2/+1)", "caution": "Some of these results are doubtful; see the notes after them.", "from_the_vacuum_eV": {"HSE06": -6.7, "screened hybrid": -6.91, "r²SCAN+rVV10": -6.99, "rev-vdW-DF2": -6.99, "r²SCAN+rVV10 with spin–orbit coupling": -7.0}, "above_the_valence_band_eV": {"HSE06": -0.27, "screened hybrid": 0.03, "r²SCAN+rVV10": -0.72, "rev-vdW-DF2": -0.83, "r²SCAN+rVV10 with spin–orbit coupling": -0.76}, "below_the_conduction_band_eV": {"HSE06": 2.54, "screened hybrid": 3.15, "r²SCAN+rVV10": 2.79, "rev-vdW-DF2": 2.29, "r²SCAN+rVV10 with spin–orbit coupling": 2.81}, "notes_on_the_results": {"caution": ["In HSE06 and the screened hybrid the perfect sheet's own level for trapped holes is deeper than this one or within 0.2 eV of it, so in this step the defect holds them little better, if at all. At the charge +2 the same atoms were 2.0 eV lower as another defect, in r²SCAN+rVV10's rough search, which isn't counted."]}}, {"transition": "(+1/0)", "from_the_vacuum_eV": {"HSE06": -6.52, "screened hybrid": -6.6, "r²SCAN+rVV10": -6.48, "rev-vdW-DF2": -6.39, "r²SCAN+rVV10 with spin–orbit coupling": -6.46}, "above_the_valence_band_eV": {"HSE06": -0.09, "screened hybrid": 0.35, "r²SCAN+rVV10": -0.21, "rev-vdW-DF2": -0.23, "r²SCAN+rVV10 with spin–orbit coupling": -0.22}, "below_the_conduction_band_eV": {"HSE06": 2.36, "screened hybrid": 2.83, "r²SCAN+rVV10": 2.28, "rev-vdW-DF2": 1.7, "r²SCAN+rVV10 with spin–orbit coupling": 2.27}, "notes_on_the_results": {"caution": ["In HSE06 and the screened hybrid the perfect sheet's own level for trapped holes is deeper than this one or within 0.2 eV of it, so in this step the defect holds them little better, if at all."]}}, {"transition": "(0/-1)", "from_the_vacuum_eV": {"HSE06": -3.93, "screened hybrid": -3.99, "r²SCAN+rVV10": -3.92, "r²SCAN+rVV10 with spin–orbit coupling": -3.92}, "above_the_valence_band_eV": {"HSE06": 2.5, "screened hybrid": 2.95, "r²SCAN+rVV10": 2.35, "r²SCAN+rVV10 with spin–orbit coupling": 2.33}, "below_the_conduction_band_eV": {"HSE06": -0.23, "screened hybrid": 0.22, "r²SCAN+rVV10": -0.28, "r²SCAN+rVV10 with spin–orbit coupling": -0.28}}], "agreement_of_the_methods": "HSE06, r²SCAN+rVV10 and rev-vdW-DF2 agree on the sign of the formation energy from the elements, and span 0.44 eV, or 19% of the largest. HSE06, screened hybrid, r²SCAN+rVV10 and rev-vdW-DF2 agree on its charge at mid-gap. From the vacuum, the 4 functionals' (+2/+1) levels span 0.29 eV, or 13% of HSE06's gap. From the vacuum, the 4 functionals' (+1/0) levels span 0.21 eV, or 9% of HSE06's gap. From the vacuum, the 3 functionals' (0/-1) levels span 0.07 eV, or 3% of HSE06's gap.", "states": [{"charge": 2, "method": "HSE06", "net_spin_μB": 0, "structure": "One In lies 1.15 Å outwards and 0.76 Å sideways from a site of In, with 1 Pd at 2.62 Å and 2 Se at 2.64 Å. From it, that site's other neighbours are 1 In at 5.01 Å. One Pd lies 0.20 Å outwards and 1.02 Å sideways from a site of Se, with 3 In at 2.62 (×2) and 2.64 Å and 2 Se at 2.98 and 3.05 Å. Those two sites are 2.65 Å apart. The sheet bends by 0.2 Å across the cell.", "Bader_charges_e": ["In +0.86", "Pd -0.34"], "one_electron_levels_in_the_gap_eV": {"HSE06": ["1.88: empty, 57% on In, 29% on Se, 14% on Pd", "1.99: empty, 52% on Se, 45% on In", "2.10: empty, 52% on In, 32% on Se, 16% on Pd", "2.25: empty, 59% on In, 37% on Se, 5% on Pd"], "r²SCAN+rVV10 with spin–orbit coupling": ["1.51 (×2): empty", "1.64 (×2): empty", "1.78 (×2): empty", "1.95 (×2): empty"]}, "charge_correction_eV": 2.78, "nearest_atoms": ["In -0.54 0.30 2.34", "Pd 1.73 -0.97 2.68", "Se -1.07 2.88 2.52", "Se -3.04 -0.53 2.53", "In 2.88 0.82 1.14", "In 0.73 -2.90 1.17", "Se 4.67 -0.48 2.60", "Se 2.75 -3.85 2.60", "In 4.84 -2.81 1.33", "In -3.19 4.10 1.39", "In -5.16 0.70 1.39", "In -1.23 0.70 -2.61", "Se -1.17 -4.01 2.58", "Se 2.88 3.01 2.57", "In -3.20 -2.88 1.35", "In 0.89 4.20 1.34"], "next_states_found": [{"higher_by_eV": {"HSE06": 0.59}, "net_spin_μB": 0, "structure": "One Pd lies on a site of Se, with 3 In at 2.65 Å."}]}, {"charge": 1, "method": "HSE06", "net_spin_μB": 1, "structure": "One Pd lies 0.12 Å outwards from a site of Se, with 3 In at 2.64 Å.", "largest_moments_μB": ["Pd 0.10", "Se 0.08", "In 0.07", "In 0.07", "In 0.06"], "Bader_charges_e": ["Pd -0.38"], "one_electron_levels_in_the_gap_eV": {"HSE06": ["2.23 (×2): up, empty, 48% on In, 32% on Se, 20% on Pd", "0.34: down, empty, 46% on Se, 41% on In, 13% on Pd"], "r²SCAN+rVV10 with spin–orbit coupling": ["0.11: empty", "1.95 (×2): empty", "1.99 (×2): empty"]}, "charge_correction_eV": 0.7, "nearest_atoms": ["Pd 0.00 0.00 2.67", "In 1.94 1.11 1.26", "In 0.01 -2.23 1.25", "In -1.93 1.11 1.24", "Se -1.98 3.42 2.54", "Se -3.95 0.01 2.55", "Se -1.96 -3.44 2.54", "Se 1.98 -3.44 2.54", "Se 3.98 0.01 2.54", "Se 2.00 3.42 2.54"], "next_states_found": [{"higher_by_eV": {"HSE06": 0.74}, "net_spin_μB": 1, "structure": "One In lies 1.65 Å outwards and 0.41 Å sideways from a site of In, with 1 Pd at 2.58 Å and 2 Se at 2.67 Å. One In lies 1.10 Å outwards from a site of In, with 3 Se at 2.52 Å. One Pd lies 0.53 Å outwards and 0.65 Å sideways from a site of Se, with 3 In at 2.58 and 2.61 (×2) Å."}]}, {"charge": 0, "method": "HSE06", "net_spin_μB": 0, "structure": "One Pd lies 0.25 Å outwards from a site of Se, with 3 In at 2.63 Å.", "Bader_charges_e": ["Pd -0.46"], "one_electron_levels_in_the_gap_eV": {"HSE06": ["0.13: filled, 52% on Se, 39% on In, 9% on Pd"], "r²SCAN+rVV10 with spin–orbit coupling": ["0.10 (×2): filled"]}, "nearest_atoms": ["Pd 0.00 0.00 2.84", "In 0.00 -2.14 1.31", "In -1.85 1.07 1.31", "In 1.85 1.07 1.31", "Se -1.98 3.42 2.59", "Se 1.97 -3.43 2.59", "Se 3.95 0.01 2.59", "Se 1.98 3.42 2.59", "Se -3.95 0.01 2.59", "Se -1.97 -3.43 2.59"]}, {"charge": -1, "method": "HSE06", "net_spin_μB": 1, "structure": "One Pd lies 0.31 Å outwards from a site of Se, with 3 In at 2.59 (×2) and 2.61 Å. Around a taken site of Se, In–In has closed from 4.04 to 3.37 Å.", "largest_moments_μB": ["Pd 0.23", "In 0.15", "In 0.07", "In 0.07", "In 0.06"], "Bader_charges_e": ["Pd -0.49"], "one_electron_levels_in_the_gap_eV": {"HSE06": ["0.05: up, filled, 66% on Se, 33% on In", "0.09: up, filled, 66% on Se, 34% on In", "0.27: up, filled, 51% on Se, 40% on In, 10% on Pd", "1.92: up, filled, 48% on In, 31% on Se, 21% on Pd", "0.09 (×2): down, filled, 66% on Se, 34% on In", "0.34: down, filled, 47% on Se, 41% on In, 11% on Pd"], "r²SCAN+rVV10 with spin–orbit coupling": ["0.05 (×2): filled", "0.09 (×2): filled", "0.25: filled", "0.29: filled", "1.87: filled"]}, "charge_correction_eV": 0.66, "nearest_atoms": ["Pd 0.00 0.00 2.98", "In -1.90 0.85 1.44", "In -0.21 -2.07 1.44", "In 1.86 1.08 1.51", "Se 1.88 -3.39 2.62", "Se -2.00 3.33 2.62", "Se 4.06 0.00 2.67", "Se 2.03 3.52 2.67", "Se -4.12 -0.04 2.70", "Se -2.10 -3.55 2.70"]}], "run_times": ["r²SCAN+rVV10 single point in our DFT code (36 atoms): 12 s on 4 vCPUs (AMD EPYC).", "r²SCAN+rVV10 rough relaxations of the search, up to eight in turn, in our DFT code, 15 runs (36 atoms): 24 to 1,000 s each on 4 vCPUs (AMD EPYC, AMD EPYC 9755).", "relaxations with a learned potential, and not DFT (36 atoms): 5 s on one shared H100.", "r²SCAN+rVV10 single point in our DFT code, 7 runs (144 atoms): 79 to 292 s each on 16 vCPUs (AMD EPYC, AMD EPYC 9755, Intel Xeon 6975P-C).", "r²SCAN+rVV10 relaxation in our DFT code, 8 runs (144 atoms): 263 to 855 s each on 16 vCPUs (AMD EPYC 9755).", "HSE06 single point in our DFT code (144 atoms): 15 s on one H200.", "HSE06 relaxation in our DFT code, 14 runs (144 atoms): 16 to 41 s each on one H100.", "HSE06 search for a lower electronic state in our DFT code, 5 runs (144 atoms): 52 to 77 s each on one H100.", "r²SCAN+rVV10 search for a lower electronic state in our DFT code, 4 runs (144 atoms): 640 to 1,077 s each on 16 vCPUs (AMD EPYC 9755).", "screened hybrid single point in our DFT code (144 atoms): 53 s on one H200.", "screened hybrid single point with a search for a lower electronic state in our DFT code, 5 runs (144 atoms): 76 to 197 s each on one H100.", "rev-vdW-DF2 single point in our DFT code (144 atoms): 48 s on 16 vCPUs (AMD EPYC).", "rev-vdW-DF2 relaxation with a search for a lower electronic state in our DFT code, 5 runs (144 atoms): 189 to 881 s each on 16 vCPUs (AMD EPYC 9755, Intel Xeon 6975P-C).", "r²SCAN+rVV10 spin–orbit single point in our DFT code (144 atoms): 18 s on one H200.", "r²SCAN+rVV10 spin–orbit single point with a search for a lower electronic state in our DFT code, 5 runs (144 atoms): 29 to 59 s each on one H100.", "r²SCAN+rVV10 search for a lower electronic state in our DFT code, in which at least one calculation stopped for want of memory (144 atoms): 644 s on 16 vCPUs (AMD EPYC 9755).", "r²SCAN+rVV10 search for a lower electronic state in our DFT code (144 atoms): 21 s on one H100."]}